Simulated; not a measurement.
{"formula": "C16H13FN2O6", "space_group": "P2_1", "property": "effective masses", "method": {"name": "r²SCAN+rVV10 without spin–orbit coupling or phonons, as the bare bands' conductivity masses, averaged over each edge's carriers at 300 K", "program": "The DFT code and BoltzTraP2 26.3.1"}, "notes": ["A carrier's mass is the harmonic mean over directions.", "The distance to the next band is the least at one k-point, among the states within 0.1 eV of the edge.", "A density-of-states mass gives the effective density of states at 300 K, and can lie under the conductivity mass where a band isn't parabolic.", "Values are capped at 50 mₑ. A heavier mass is only rough, and the interpolation's noise can make it far too light.", "Coordinates of k are in the reciprocal axes of the conventional cell.", "The remaining notes are on the crystal's structure and ground state.", "In a crystal of molecules, the gap in r²SCAN+rVV10 was typically 35 to 45% narrower than by G₀W₀ in our tests."], "caution": "Some of these results are doubtful; see the notes after them.", "structure": {"cell": {"a": 7.194, "b": 5.486, "c": 18.371, "beta": 103.42}, "sites": [["C", "2a", -0.0212, 0, 0.137], ["C", "2a", -0.0196, 0.2031, 0.0917], ["C", "2a", 0.107, 0.6692, 0.4119], ["C", "2a", 0.1265, 0.8312, 0.1471], ["C", "2a", 0.1282, 0.2341, 0.0551], ["C", "2a", 0.1837, 0.6577, 0.3465], ["C", "2a", 0.2076, 0.643, 0.6859], ["C", "2a", 0.2813, 0.5184, 0.6287], ["C", "2a", 0.2766, 0.865, 0.1115], ["C", "2a", 0.2753, 0.0652, 0.0644], ["C", "2a", 0.3118, 0.0319, 0.4492], ["C", "2a", 0.3172, 0.816, 0.3352], ["C", "2a", 0.3479, 0.845, 0.7156], ["C", "2a", 0.3927, 0.8833, 0.7988], ["C", "2a", 0.4628, 0.6517, 0.6247], ["C", "2a", 0.4415, 0.6959, 0.1231], ["H", "2a", 0.1351, 0.8352, 0.9167], ["H", "2a", 0.0576, 0.6572, 0.6855], ["H", "2a", 0.1395, 0.4694, 0.8367], ["H", "2a", 0.1126, 0.9035, 0.5014], ["H", "2a", 0.1246, 0.6708, 0.1811], ["H", "2a", 0.1278, 0.3897, 0.0188], ["H", "2a", 0.1996, 0.4239, 0.58], ["H", "2a", 0.2685, 0.9576, 0.8157], ["H", "2a", 0.2922, 0.0134, 0.6868], ["H", "2a", 0.3797, 0.8071, 0.287], ["H", "2a", 0.3896, 0.0875, 0.0355], ["H", "2a", 0.4376, 0.7139, 0.8291], ["H", "2a", 0.4341, 0.7788, 0.5776], ["O", "2a", 0.0099, 0.0242, 0.5734], ["O", "2a", 0.293, 0.4058, 0.7005], ["O", "2a", 0.3666, 0.1932, 0.4949], ["O", "2a", 0.4418, 0.1892, 0.915], ["O", "2a", 0.4514, 0.5532, 0.1837], ["O", "2a", 0.4803, 0.2737, 0.306], ["N", "2a", 0.1743, 0.8658, 0.4574], ["N", "2a", 0.3811, -0.0013, 0.3855], ["F", "2a", 0.1158, 0.4826, 0.2968]], "relaxed_in": "r²SCAN+rVV10", "starting_structure": "a measured one from the Crystallography Open Database"}, "values": {"electron_mass_mₑ": 19, "electron_masses_by_direction_mₑ": {"along b": 6.7, "along a": "over 50", "normal to the ab plane": "over 50"}, "electron_density_of_states_mass_mₑ": 17, "effective_density_of_conduction_states_at_300_K_per_cm3": 1.7e+21, "conduction_bottom_at": "near k = (0.39, 0.41, −0.72)", "distance_to_the_next_conduction_band_eV": 0.0, "hole_mass_mₑ": "over 50", "hole_masses_by_direction_mₑ": {"at 3° from a": 27, "along b": "over 50", "at 3° from the normal to the ab plane": "over 50"}, "hole_density_of_states_mass_mₑ": 21, "effective_density_of_valence_states_at_300_K_per_cm3": 2.5e+21, "valence_top_at": "near k = (0.03, 0.46, 0.38)", "distance_to_the_next_valence_band_eV": 0.0}, "ground_state": {"method": "r²SCAN+rVV10", "program": "dft", "energy_above_hull_meV_per_atom": 296, "magnetic_order": "none"}, "notes_on_the_results": {"notes": ["The conduction band comes within 0.02 eV of its bottom at a point near k = (0.03, 0.46, 0.38) too.", "Electrons, whose edge lies at a point near k = (0.39, 0.41, −0.72): 6.74 mₑ along b, 130 along a and 3900 normal to the ab plane, with a harmonic mean of 19.2. Their band comes within 0.02 eV of that edge at a point near k = (0.03, 0.46, 0.38), where the gap counts as direct. Their density-of-states mass, with all bands and valleys, is 16.5 mₑ. At the edge's own wavevector, the next band lies 0.03 eV higher. Among the states within 0.1 eV of the edge, that vertical distance falls to zero.", "Holes, whose edge lies at a point near k = (0.03, 0.46, 0.38): 26.7 mₑ at 3° from a, 99 along b and 110 at 3° from the normal to the ab plane, with a harmonic mean of 53. Their density-of-states mass, with all bands and valleys, is 21.4 mₑ. Two bands meet at the edge, to within 5 meV.", "HSE06 puts the conduction bottom near k = (0.3, 0.42, 0.2), so the electrons' masses may differ from these.", "HSE06 puts the valence top near k = (0.3, 0.42, 0.2), so the holes' masses may differ from these.", "The remaining notes are on the crystal's structure and ground state.", "The crystal's relaxation moved far from the starting structure.", "Its volume ends 8% smaller than in the measured structure from which it began. The calculation leaves out thermal and zero-point expansion."], "on_the_method": {"known_error": "We have no test on crystals of molecules or on bands as narrow as its electrons' and holes', whose masses depend strongly on the functional, and whose real carriers often hop as small polarons."}}, "run_times": {"this_property": ["r²SCAN+rVV10 single point with band energies, 5 runs (76 atoms, 18 k-points): from 25 s (bands at 28 k-points) to 9.3 min (bands at 320 k-points) on 16 vCPUs (Intel Xeon), summing to 20 min.", "BoltzTraP2, band interpolation and Boltzmann transport (76 atoms, 12 bands, 90 irreducible k-points): 3 s on 4 vCPUs (AMD EPYC).", "Together these used 5.2 vCPU-hours."]}}